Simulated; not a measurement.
{"fragment": "SiH2OC(CH3)(CHC(CH3)(O))", "formula": "SiC5H9O2", "face": "Ni(111)", "about": "Part of a network of reactions for the thermal atomic layer deposition of Ni on itself. The slab was cut from the crystal at rev-vdW-DF2's lattice (a = 3.497 Å), and is 6.1 Å thick, with its lowest 50% of atoms held. It's a magnet in rev-vdW-DF2, with up to 0.7 μB on an atom, and the learned potentials that proposed its structures take no spin. In rev-vdW-DF2's tests of this slab with Cl, CO and an adatom, a finer k-mesh than the energies' moved an energy of adsorption by up to 0.01 eV (0.8%), a wider cell (where the site was the same) by 0.007 eV (0.4%), and more held layers by 0.01 eV (0.6%), where the percentages are of those energies' mean size. r²SCAN+rVV10 makes the clean slab a stronger magnet than rev-vdW-DF2 does (0.81 μB an atom against 0.65), and can stand apart on it: counted from CH₄ and H₂, it puts a C atom 0.48 eV higher, against at most 0.13 on the pure metals without spin.", "method": "Plane-wave PAW DFT. rev-vdW-DF2 made the structures and vibrations, from starts that learned potentials proposed, and r²SCAN+rVV10, optB88-vdW and RPBE are single points on those structures. optB88-vdW is close kin to rev-vdW-DF2, so their agreement shows little, and RPBE has no dispersion, so it binds large fragments too weakly. A star marks what is adsorbed. Each fragment is alone in its cell on a clean face, where a film that grows is crowded and rough. Energies are electronic, with no zero-point energy unless they say so. The slab is Ni64, with its lowest 32 atoms held, in a cell of 0.85 nm² by 22.5 Å, with a dipole correction. Its k-mesh is 2×2 shifted for structures and 3×3 shifted for energies, which are extrapolated from a Gaussian smearing of 0.2 eV. Each energy had a search for lower electronic states. rev-vdW-DF2's also tested for a magnet, and the other methods have spin only where it found one. Free molecules and solids were relaxed in rev-vdW-DF2 too, in cells and meshes of their own, and each method has one cutoff for them and the slab. Atoms count as bonded within 1.22 times the sum of their covalent radii plus 0.1 Å, and hollows of different stacking aren't told apart. Wavenumbers are with the slab held still, so by the reduced mass the stretch of a bond to one of its atoms is too low, by up to about half where that atom is much the lighter.", "search": "The learned potential PET-MAD relaxed 112 starts, which were made by docking it at random sites. It then tried 96 changes to the lowest. Another learned potential relaxed 144 more starts. DFT relaxed 5 of the proposed structures.", "known_errors": ["Against 9 binding energies of H, O and small molecules on Ru, Rh and Ir, derived from measurements, the mean absolute error was 0.33 eV (29% of the mean size) in rev-vdW-DF2, 0.49 (43%) in r²SCAN+rVV10, 0.33 (29%) in optB88-vdW and 0.29 (25%) in RPBE. In rev-vdW-DF2, all of them were too strong. RPBE's error is mostly that of NH₃ and two alkanes, which it binds too weakly or not at all. In rev-vdW-DF2, 7 differences between them of over 0.2 eV (0.61 on average) were 25% off, and 100% had the right sign. So rev-vdW-DF2 missed our pass mark (0.2 eV and 25%, with differences under 50% off and 85% right in sign). Trends between faces are barely tested. No measured case had a halogen, a precursor or a large ligand, or was on Mo or a compound.", "A random 75 early fragments were searched again, about three times as hard and from another seed. In rev-vdW-DF2 that found a state over 0.1 eV lower (3% of a mean formation energy) in 6 of them, by at most 0.8 eV. The larger ones among them had had about 50 to 65 starts on PET-MAD, where later ones have 112."], "first_starts_that_became_something_else_on_PET-MAD": {"SiHOC(CH3)(CHC(CH3)(O))* + H*": 34, "cyclo[C(CH3)CHC(CH3)OSiHO]* + H*": 4, "cyclo[C(CH3)(CHC(CH3)(O))OSiH2]*": 4, "SiOC(CH3)(CHC(CH3)(O))* + 2 H*": 3, "others": 6}, "formation_energy_eV": {"reaction": "5 CH4(g) + 2 H2O(g) + SiH4(g) → SiH2OC(CH3)(CHC(CH3)(O))* + 9.5 H2(g)", "rev-vdW-DF2": 2.52, "r²SCAN+rVV10": 2.74, "optB88-vdW": 2.53, "RPBE": 5.82, "range": "3.30 eV, 97% of their mean size (0.22 eV without RPBE)", "signs": "agree"}, "in_rev-vdW-DF2": {"bonded": "C to 1 Ni (×2); O to 2 Ni; C to 2 Ni; Si to 3 Ni; H to 1 Ni", "bonds_to_the_slab_Å": {"C5–Ni(s)": [2.01], "O6–Ni(s)": [1.97, 2.12], "C7–Ni(s)": [2.12, 2.34], "C9–Ni(s)": [2.02], "Si15–Ni(s)": [2.2, 2.24, 2.67], "H16–Ni(s)": [1.54]}, "own_bonds_Å": {"C1–C5": 1.51, "C5–O6": 1.35, "C5–C7": 1.47, "C7–C9": 1.47, "C9–C10": 1.51, "C9–O14": 1.4, "O14–Si15": 1.69, "Si15–H16": 1.8, "Si15–H17": 1.49}, "bader_charge_e": -0.31, "bader_charges_e": {"C1": 0.03, "C5": 0.52, "O6": -1.03, "C7": -0.17, "C9": 0.42, "C10": 0.03, "O14": -1.3, "Si15": 1.99}, "work_function_eV": {"clean": 5.33, "with_it": 4.47}, "d_band_centre_of_the_bonded_atoms_when_clean_eV": -1.46, "moment_of_the_cell_μB": {"clean": 41.45, "with_it": 39.27}, "largest_move_of_a_slab_atom_Å": 0.2, "wavenumbers_cm-1": "73 104 109 122 171 186 198 233 240 270 280 307 337 352 408 415 425 482 526 549 554 711 730 742 772 855 899 960 971 986 999 1064 1160 1192 1226 1287 1341 1349 1393 1407 1422 1432 1654 2126 2723 2898 2924 2970 3004 3009 3062", "poses_and_their_eV_above_it_on_the_structures_mesh": [["C to 1 Ni (×2); O to 2 Ni; C to 2 Ni; Si to 3 Ni; H to 1 Ni", 0.0], ["C to 1 Ni (×2); O to 2 Ni; C to 2 Ni; Si to 3 Ni; H to 1 Ni", 0.03], ["C to 1 Ni (×2); O to 2 Ni; Si to 3 Ni; H to 1 Ni", 0.13]], "structure_Å": "C1 0.00 0.00 2.94; H2 1.08 0.19 2.82; H3 -0.53 0.95 2.81; H4 -0.18 -0.35 3.98; C5 -0.42 -1.08 1.97; O6 0.59 -1.92 1.66; C7 -1.79 -1.58 1.83; H8 -1.86 -2.69 1.94; C9 -3.04 -0.89 2.19; C10 -3.10 0.47 2.84; H11 -2.46 1.22 2.35; H12 -2.81 0.38 3.90; H13 -4.14 0.84 2.81; O14 -4.00 -1.72 2.77; Si15 -5.35 -2.14 1.84; H16 -6.12 -0.54 1.61; H17 -6.24 -2.69 2.91; Ni(s) -0.94 -0.77 0.06; Ni(s) 0.36 -3.05 0.07; Ni(s) 1.55 -0.88 0.08; Ni(s) -2.14 -3.01 0.02; Ni(s) -3.36 -0.82 0.19; Ni(s) -7.04 -3.04 -0.02; Ni(s) -4.61 -3.04 -0.03; Ni(s) -5.86 -0.82 0.11"}, "doubts": ["Some of these results are doubtful; see the notes after them."], "notes_on_the_results": {"doubts": ["In DFT 2 of its 5 starts didn't stay whole, and the lowest of those became SiHOC(CH3)(CHC(CH3)(O))* + H*, so this minimum may be a high and short-lived one, whose energy is no guide to how strongly the face binds it."]}, "run_times": ["a search for a fragment's poses with the learned potential PET-MAD (81 atoms): 645 s on 16 vCPUs (Intel Xeon).", "relaxations with a learned potential, and not DFT (81 atoms): 30 s on one shared H100.", "rev-vdW-DF2 relaxation of a slab, 6 runs (64 to 81 atoms): 78 to 338 s each on 16 vCPUs (AMD EPYC, Intel Xeon).", "rev-vdW-DF2 single point on a slab, with a search for lower electronic states, 3 runs (64 to 81 atoms): 145 to 202 s each on 16 vCPUs (AMD EPYC, Intel Xeon).", "r²SCAN+rVV10 single point on a slab, with a search for lower electronic states, 2 runs (64 to 81 atoms): 472 to 550 s each on 16 vCPUs (AMD EPYC, Intel Xeon).", "optB88-vdW single point on a slab, with a search for lower electronic states, 2 runs (64 to 81 atoms): 158 to 163 s each on 16 vCPUs (AMD EPYC).", "RPBE single point on a slab, with a search for lower electronic states, 2 runs (64 to 81 atoms): 119 to 316 s each on 16 vCPUs (AMD EPYC, Intel Xeon).", "rev-vdW-DF2 force constants of an adsorbate by finite differences in the DFT code, 3 runs (81 atoms): 469 to 3,056 s each on 16 vCPUs (AMD EPYC, Intel Xeon)."]}